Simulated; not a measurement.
{"material": "amorphous As₂₈Sb₂₃Se₂₅Te₂₄", "family": "infrared chalcogenide glasses", "design": {"base": "As", "second": "Se", "second_percent": 25, "third": "Sb", "third_percent": 23, "fourth": "Te", "fourth_percent": 24}, "nominal_atomic_percent": {"As": 28.0, "Sb": 23.0, "Se": 25.0, "Te": 24.0}, "method": "One cell of this glass, which learned potentials quenched from the melt and DFT then relaxed. One cell's values scatter about the glass's. The melts were cooled under a load, which was chosen to bring six trial glasses near their measured densities. So fast a quench leaves more disorder than a real glass has, and the composition may really crystallise or unmix. VASP then calculated the cells in r²SCAN+rVV10 at one k-point, without spin. A cell counts as relaxed if no force is over 0.15 eV/Å. A learned potential proposes how the ions follow a strain or a field, and directions in which it slides are pinned. That can leave one cell's modulus a fifth too high. The moduli are Voigt's averages, an upper bound. Neighbours are counted within 0.4 Å of the sum of their covalent radii but not across four-membered rings, and their means are over the atoms. The mean bond length averages each kind of bond's median. The formation energy is from the elements' crystals and molecules, whose runs had their own cutoff and k-meshes, with no correction. The electrons' responses are plain r²SCAN's. The spectrum is of independent electrons on a finer mesh, with the empty bands raised by HSE06's shift. Tauc's line is fitted where α is 100,000 to 400,000 per cm. The index is at 1550 nm, from that spectrum alone. The index leaves out the defects' absorption, below the Tauc gap or under 0.25 eV in r²SCAN. A nearly gapless cell's index can be a fifth from the others'.", "check_against_measurements": {"summary": "Against measurements on chalcogenide films and glasses, this method's mean error, and its root-mean-square error in a change, were: density 3% low and 4% (32 cases, and 1 with no value); Young's modulus 14% low and 20% (32 cases); index 7% high and 11% (18 cases); dielectric constant κ 4% high and 24% (8 cases, and 2 with no value); Tauc gap 22% low and 29% (27 cases). Over amorphous materials of all sorts, they were 1% high and 2% for 50 bond lengths, and 1% high and 13% for 53 coordination numbers. Between like materials the Tauc gap did no better than predicting no change. There were too few cases to judge dielectric constant κ. No formation energy or thermal conductivity was compared.", "properties": {"density": {"bar": "met", "least_change_taken_as_resolved": "10%"}, "Young's modulus": {"bar": "missed, with an error in a change of 20%, against a bar of 13% and 44% for predicting no change", "least_change_taken_as_resolved": "22%"}, "refractive index": {"bar": "missed, with an error in a change of 11%, against a bar of 3.5% and 22% for predicting no change", "least_change_taken_as_resolved": "13%"}, "mean bond length": {"bar": "missed, with an error in a change of 2.7% among films, against a bar of 2% and 22% for predicting no change", "least_change_taken_as_resolved": "4%"}, "mean coordination number": {"bar": "missed, with an error in a change of 13% (15% among films), against a bar of 10% and 69% for predicting no change", "least_change_taken_as_resolved": "17%"}}, "failed": {"Tauc gap, between like materials": "an error in a change of 29%, against a bar of 9% and 24% for predicting no change"}}, "atoms_in_the_cell": {"As": 29, "Sb": 23, "Se": 25, "Te": 24}, "density_g_per_cm3": 5.285, "youngs_modulus_gpa": 20.213, "mean_coordination": 2.614, "mean_bond_length_angstrom": 2.659, "formation_energy_ev_per_atom": -0.02, "refractive_index": 3.914, "tauc_gap_ev": 0.99, "bulk_modulus_gpa": 15.941, "shear_modulus_gpa": 7.842, "hse06_gap_between_levels_at_gamma_ev": 1.248, "failures": ["It gave no response to a field. Its Born charges missed their sum rule by over 0.1 e an atom, as a stalled run's can, and it is left out."], "structure_from_the_learned_potential": {"cubic_cell_side_angstrom": 14.526, "positions_angstrom": {"As": [[13.712, 0.999, 13.066], [6.377, 9.427, 9.764], [6.435, 7.327, 8.375], [6.394, 12.851, 11.103], [0.967, 3.789, 0.929], [1.115, 9.71, 2.177], [4.9, 6.03, 9.832], [12.108, 3.606, 10.987], [13.343, 6.748, 9.606], [13.234, 7.926, 7.443], [4.88, 4.134, 6.865], [7.989, 7.996, 10.987], [2.643, 14.322, 0.768], [11.677, 3.682, 14.496], [10.53, 5.202, 12.915], [7.808, 10.805, 8.247], [0.613, 12.885, 0.573], [11.397, 9.95, 9.155], [12.174, 4.73, 8.809], [13.244, 10.231, 1.729], [13.07, 11.49, 10.067], [9.805, 2.889, 10.341], [1.089, 7.286, 2.206], [0.44, 13.387, 12.649], [6.339, 3.575, 4.912], [6.167, 6.529, 11.896], [1.301, 2.173, 13.682], [8.346, 2.536, 7.263], [13.577, 5.243, 0.413]], "Sb": [[8.658, 9.196, 13.31], [11.483, 8.036, 11.055], [3.607, 9.748, 8.333], [1.712, 3.706, 11.572], [0.575, 1.987, 3.26], [12.026, 13.84, 3.487], [2.702, 5.762, 0.096], [9.32, 9.691, 2.569], [8.257, 0.197, 13.742], [6.828, 6.178, 0.96], [9.889, 13.726, 9.505], [3.605, 1.828, 6.496], [3.131, 6.991, 3.887], [6.083, 9.487, 5.028], [13.584, 7.128, 4.101], [3.94, 12.031, 12.16], [11.634, 3.034, 5.41], [2.017, 13.96, 9.051], [10.588, 10.1, 5.264], [8.229, 13.53, 3.261], [10.213, 4.341, 2.177], [2.589, 11.672, 5.129], [0.333, 3.949, 6.501]], "Se": [[4.772, 7.675, 6.685], [10.617, 14.43, 11.823], [4.377, 5.334, 2.18], [7.602, 12.247, 13.118], [13.642, 0.318, 1.479], [12.293, 13.228, 8.619], [7.046, 1.347, 5.551], [13.18, 4.684, 3.412], [2.306, 11.509, 9.99], [9.454, 6.82, 14.432], [1.593, 9.823, 6.684], [8.714, 9.036, 6.959], [1.395, 13.512, 6.556], [2.171, 3.837, 4.687], [1.849, 2.694, 8.23], [10.461, 1.992, 3.316], [4.183, 9.287, 3.211], [12.048, 8.185, 2.141], [8.771, 3.592, 12.415], [9.482, 11.07, 10.132], [2.763, 14.351, 12.24], [9.795, 5.024, 9.107], [11.551, 6.803, 6.239], [10.479, 1.462, 7.241], [7.109, 11.205, 2.91]], "Te": [[2.73, 0.136, 3.387], [5.154, 11.945, 6.328], [7.701, 3.408, 1.309], [4.669, 0.2, 8.669], [9.865, 12.776, 5.675], [6.205, 9.183, 0.157], [6.118, 0.228, 1.257], [8.55, 4.736, 5.758], [13.438, 11.412, 4.122], [1.028, 6.666, 6.793], [13.803, 1.725, 10.488], [2.068, 10.358, 14.319], [6.112, 3.703, 9.134], [6.48, 0.895, 11.613], [4.321, 8.327, 12.524], [0.079, 5.872, 12.535], [12.08, 11.827, 12.533], [2.458, 7.848, 10.181], [4.237, 3.987, 13.02], [7.883, 7.2, 3.435], [10.194, 12.697, 1.376], [4.499, 12.439, 0.758], [13.581, 0.941, 5.641], [13.443, 9.283, 12.701]]}}, "structure_relaxed_by_dft": {"cubic_cell_side_angstrom": 14.651, "positions_angstrom": {"As": [[13.866, 1.02, 13.137], [6.462, 9.526, 9.883], [6.549, 7.391, 8.579], [5.934, 13.307, 10.335], [1.001, 3.723, 0.922], [1.194, 9.817, 2.28], [4.975, 6.109, 10.028], [12.133, 3.613, 11.143], [13.507, 6.804, 9.844], [13.434, 7.967, 7.662], [5.197, 4.238, 6.933], [8.065, 8.269, 11.277], [2.667, 14.436, 0.818], [11.794, 3.574, 0.06], [10.697, 5.217, 13.169], [7.932, 10.863, 8.339], [0.556, 13.102, 0.65], [11.545, 9.988, 9.213], [12.311, 4.811, 8.991], [13.428, 10.382, 1.836], [13.15, 11.647, 10.115], [9.781, 3.058, 10.445], [1.055, 7.383, 2.336], [0.483, 13.521, 12.782], [6.428, 3.851, 4.769], [6.283, 6.668, 12.109], [1.349, 2.255, 13.658], [8.656, 2.933, 6.98], [13.666, 5.13, 0.589]], "Sb": [[8.535, 9.748, 13.502], [11.607, 8.143, 11.182], [3.69, 9.755, 8.367], [1.531, 3.961, 11.653], [0.344, 1.853, 3.221], [11.97, 13.778, 3.884], [2.668, 5.839, 0.155], [9.537, 9.819, 2.646], [8.386, 14.227, 13.529], [7.117, 5.967, 0.716], [9.886, 13.837, 9.406], [3.584, 2.183, 6.336], [3.196, 7.061, 3.918], [6.159, 9.611, 5.128], [13.724, 7.335, 4.308], [3.969, 12.177, 11.935], [11.891, 3.237, 5.459], [1.792, 13.965, 9.117], [10.709, 10.131, 5.438], [8.149, 13.612, 3.085], [10.408, 4.462, 2.191], [2.624, 11.75, 5.181], [0.288, 3.914, 6.827]], "Se": [[4.911, 7.753, 6.837], [10.611, 14.567, 11.752], [4.363, 5.443, 2.148], [7.342, 11.989, 12.702], [13.663, 0.213, 1.498], [12.347, 13.35, 8.648], [7.396, 1.725, 5.285], [13.475, 4.781, 3.714], [2.196, 11.502, 10.069], [9.575, 6.826, 14.644], [1.741, 9.745, 6.643], [8.883, 9.051, 7.096], [1.176, 13.397, 6.675], [2.066, 3.816, 4.888], [2.071, 2.727, 8.399], [10.855, 2.134, 3.364], [4.188, 9.43, 3.379], [12.234, 8.314, 2.197], [8.855, 3.78, 12.572], [9.624, 11.113, 10.174], [2.766, 14.466, 12.307], [9.932, 5.171, 9.168], [11.687, 6.868, 6.486], [10.457, 1.566, 7.638], [7.208, 11.204, 2.935]], "Te": [[2.651, 0.217, 3.429], [5.213, 12.084, 6.339], [7.923, 3.353, 1.499], [4.457, 0.151, 8.738], [9.866, 12.781, 5.775], [6.2, 9.141, 0.347], [6.241, 14.572, 1.123], [8.543, 5.413, 5.278], [13.667, 11.533, 4.243], [0.984, 6.648, 6.871], [13.77, 1.683, 10.557], [2.125, 10.362, 14.525], [6.718, 3.159, 8.795], [6.541, 0.787, 11.751], [4.445, 8.387, 12.914], [14.496, 5.96, 12.837], [12.177, 11.934, 12.587], [2.789, 7.639, 10.181], [4.131, 4.208, 12.994], [7.601, 7.249, 3.335], [10.387, 12.515, 1.548], [4.273, 12.34, 0.804], [13.661, 0.961, 5.794], [13.574, 9.492, 12.791]]}}, "run_times": ["melt and quench on a learned NEP in LAMMPS, and an anneal on PET-MAD-S 1.6, 6 runs (99 to 101 atoms): 773 to 1,416 s each on 4 vCPUs (AMD EPYC, Intel Xeon).", "r²SCAN+rVV10 relaxation in VASP, 6 runs (99 to 101 atoms): 360 to 1,486 s each on 16 vCPUs (AMD EPYC, Intel Xeon).", "r²SCAN response to a field in VASP, 4 runs (99 to 101 atoms): 2,487 to 5,585 s each on 16 vCPUs (AMD EPYC, Intel Xeon).", "r²SCAN+rVV10 force constants in VASP, 3 runs (99 to 101 atoms): 615 to 731 s each on 16 vCPUs (AMD EPYC, Intel Xeon).", "r²SCAN+rVV10 elastic constants in VASP, 6 runs (99 to 101 atoms): 670 to 1,680 s each on 16 vCPUs (AMD EPYC, Intel Xeon).", "HSE06 levels in VASP, 4 runs (99 to 101 atoms): 165 to 260 s each on 16 vCPUs (AMD EPYC, Intel Xeon).", "r²SCAN optical spectrum in VASP, 4 runs (99 to 101 atoms): 418 to 687 s each on 16 vCPUs (AMD EPYC, Intel Xeon)."]}